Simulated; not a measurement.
{"material": "amorphous Y₀.₉Hf₀.₁O₁.₅₅ on InAs", "family": "amorphous insulators on silicon, germanium and other cubic channels", "design": {"channel": "InAs", "host": "Y", "guest": "Hf", "share": 0.1, "nitrogen": 0}, "what": "one periodic stack of amorphous Y₀.₉Hf₀.₁O₁.₅₅ and InAs(001), with two interfaces", "formula": "Hf6In48Y52As40O102", "method": "A stack is periodic, with two abrupt interfaces on InAs(001), and has no native oxide, interlayer, hydrogen or fixed charge. Both of the channel's faces end in In. The insulator has just enough extra anions to take the electrons of the faces' cut bonds. The insulator was melted and quenched between the faces by the learned potential PET-MAD, with every mass set to 25 u, under restraints that keep the channel whole, its back bonds free of anions, the anions apart and the film unpolarised. Then r²SCAN relaxed it for up to about eight steps at one k-point, with the channel's inner planes held, and lined up the two sides by the potentials at their atoms. The insulator's edges are medians over 6 cells of the glass alone, which PET-MAD quenched and r²SCAN relaxed. They are from PBE0 with 1/ε∞ of exact exchange, in one snapshot of PET-MAD's zero-point and 300 K vibrations. The channel's edges are HSE06's at r²SCAN's lattice, with the valence edge raised as spin–orbit coupling raises r²SCAN's. The code is our DFT code, but for the channel's lattice and spin–orbit shift and the glass's ε∞, which are VASP's.", "check_against_measurements": {"summary": "This method failed its check, against internal photoemission from one group on 12 channels and photoemission from seven groups on silicon. Between channels, a change in the insulator's conduction edge over the channel's valence edge was 0.68 eV off (root mean square), where 0.5 was allowed and predicting no change gives 0.70. A change of insulator was 0.69 eV off for electrons, against 0.64, and 0.87 for holes, against 0.92. Without silica, both were about twice as far off as predicting no change. Against internal photoemission, the conduction edges of insulators other than silica lay 0.5 eV too low on silicon, on average, and 0.5 eV too high on germanium. Barriers for holes were 0.7 eV too high on average, and Al₂O₃'s and HfO₂'s on silicon 0.9 to 2.3 eV too high. Nine of the alloy channels weren't compared, SiGe among them. The channel's gap, which the barrier for electrons subtracts, is unchecked, as are the density, the permittivity and the bonds.", "properties": {}}, "caveats": ["The potential feels no long-range field, and it sets where the ions near the interface end up, and so the interface's dipole. Melting eight pairs again in r²SCAN moved their mean barriers by up to 0.7 eV, and the standard errors leave that out.", "A stack has a gap if r²SCAN gives it over 0.3 eV at its one k-point. The others are averaged in, and the mean is unsound if they are the majority.", "By our own rule, a cell is partly crystallised if its cations' strongest Bragg peak is over half a perfect crystal's. Glassy ones have 0.15 to 0.4 of it, and some lie between.", "The hybrid's gaps of these glasses can miss those of real films by about 2 eV either way. Silica's is 9.9 eV against a measured 8.9 (Afanas'ev and Stesmans, 2000)."], "this_stack": {"electron_barrier_ev": 3.543, "hole_barrier_ev": 1.967, "r2scan_gap_at_one_k_point_ev": 1.317}, "mean_of_all_stacks": {"electron_barrier_ev": 3.227, "hole_barrier_ev": 2.283, "percent_with_a_gap": 100.0}, "partly_crystallised": false, "strongest_bragg_peak_of_the_cations": 0.278, "mean_atom_of_the_channel_faces": {"bonds_to_insulator_anions": 2.0, "bonds_to_insulator_cations": 0.062, "bonds_along_the_face": 0.0, "share_with_under_four_bonds": 0.0}, "largest_force_left_ev_angstrom": 0.09, "quench_ps": 13.8, "structure_from_learned_potential": {"lattice_angstrom": [[12.219, 0.0, 0.0], [0.0, 12.219, 0.0], [0.0, 0.0, 33.488]], "sites_fractional": [["In", 0.981, 0.001, 0.4553], ["In", 0.2529, 0.2703, 0.4574], ["In", 0.9918, 0.4946, 0.4523], ["In", 0.2648, 0.7715, 0.4589], ["In", 0.4789, 0.9787, 0.4488], ["In", 0.7601, 0.2891, 0.4675], ["In", 0.4832, 0.4636, 0.4585], ["In", 0.778, 0.7847, 0.4632], ["As", 0.1262, 0.3788, 0.4084], ["As", 0.3628, 0.1271, 0.4103], ["As", 0.1255, 0.8815, 0.4123], ["As", 0.3742, 0.6199, 0.4163], ["As", 0.6277, 0.3726, 0.4116], ["As", 0.8611, 0.1391, 0.4162], ["As", 0.6342, 0.8747, 0.4119], ["As", 0.8714, 0.6357, 0.4138], ["In", 0.9971, 0.2471, 0.366], ["In", 0.2465, 0.9993, 0.3637], ["In", 0.0034, 0.7522, 0.366], ["In", 0.2538, 0.5052, 0.3645], ["In", 0.4994, 0.2472, 0.3654], ["In", 0.7516, 0.0056, 0.3656], ["In", 0.5011, 0.7457, 0.367], ["In", 0.7507, 0.5044, 0.3659], ["As", 0.125, 0.125, 0.3193], ["As", 0.375, 0.375, 0.3193], ["As", 0.125, 0.625, 0.3193], ["As", 0.375, 0.875, 0.3193], ["As", 0.625, 0.125, 0.3193], ["As", 0.875, 0.375, 0.3193], ["As", 0.625, 0.625, 0.3193], ["As", 0.875, 0.875, 0.3193], ["In", 0.0, 0.0, 0.2737], ["In", 0.25, 0.25, 0.2737], ["In", 0.0, 0.5, 0.2737], ["In", 0.25, 0.75, 0.2737], ["In", 0.5, 0.0, 0.2737], ["In", 0.75, 0.25, 0.2737], ["In", 0.5, 0.5, 0.2737], ["In", 0.75, 0.75, 0.2737], ["As", 0.125, 0.375, 0.228], ["As", 0.375, 0.125, 0.228], ["As", 0.125, 0.875, 0.228], ["As", 0.375, 0.625, 0.228], ["As", 0.625, 0.375, 0.228], ["As", 0.875, 0.125, 0.228], ["As", 0.625, 0.875, 0.228], ["As", 0.875, 0.625, 0.228], ["In", 0.0, 0.25, 0.1824], ["In", 0.25, 0.0, 0.1824], ["In", 0.0, 0.75, 0.1824], ["In", 0.25, 0.5, 0.1824], ["In", 0.5, 0.25, 0.1824], ["In", 0.75, 0.0, 0.1824], ["In", 0.5, 0.75, 0.1824], ["In", 0.75, 0.5, 0.1824], ["As", 0.125, 0.125, 0.1368], ["As", 0.375, 0.375, 0.1368], ["As", 0.125, 0.625, 0.1368], ["As", 0.375, 0.875, 0.1368], ["As", 0.625, 0.125, 0.1368], ["As", 0.875, 0.375, 0.1368], ["As", 0.625, 0.625, 0.1368], ["As", 0.875, 0.875, 0.1368], ["In", 0.0008, 0.0004, 0.0952], ["In", 0.255, 0.2517, 0.0893], ["In", 0.9983, 0.5068, 0.0912], ["In", 0.2487, 0.7536, 0.0917], ["In", 0.4941, 0.0074, 0.0886], ["In", 0.7474, 0.2522, 0.0907], ["In", 0.5011, 0.4966, 0.0905], ["In", 0.7466, 0.7548, 0.0916], ["As", 0.1441, 0.4021, 0.0457], ["As", 0.377, 0.1358, 0.0364], ["As", 0.1384, 0.8997, 0.049], ["As", 0.3781, 0.6317, 0.0467], ["As", 0.622, 0.3711, 0.0418], ["As", 0.8829, 0.1253, 0.051], ["As", 0.6213, 0.8786, 0.0432], ["As", 0.883, 0.6438, 0.0455], ["In", 0.0239, 0.256, 0.0148], ["In", 0.224, 0.0367, 0.9926], ["In", 0.9948, 0.799, 0.0063], ["In", 0.2751, 0.5128, 0.9934], ["In", 0.4885, 0.2719, 0.9865], ["In", 0.7633, 0.9944, 0.0041], ["In", 0.5122, 0.7354, 0.9988], ["In", 0.7389, 0.5236, 0.0078], ["O", 0.9044, 0.3107, 0.6747], ["O", 0.3118, 0.1384, 0.8979], ["O", 0.3725, 0.555, 0.6333], ["Y", 0.5034, 0.2033, 0.5376], ["O", 0.0762, 0.5356, 0.5045], ["Y", 0.6678, 0.4726, 0.7332], ["O", 0.823, 0.0663, 0.8892], ["O", 0.7415, 0.6318, 0.7564], ["O", 0.2427, 0.6037, 0.9415], ["Y", 0.8831, 0.5232, 0.7877], ["Y", 0.52, 0.6783, 0.5313], ["O", 0.4312, 0.307, 0.749], ["O", 0.6618, 0.2815, 0.519], ["Y", 0.2606, 0.2618, 0.7144], ["O", 0.897, 0.3788, 0.4853], ["Y", 0.7014, 0.6124, 0.9177], ["O", 0.7522, 0.8321, 0.6861], ["O", 0.2325, 0.3871, 0.8982], ["O", 0.3176, 0.1967, 0.5656], ["O", 0.4413, 0.7985, 0.5705], ["O", 0.3613, 0.032, 0.8245], ["O", 0.7397, 0.1081, 0.961], ["O", 0.9735, 0.0699, 0.6682], ["Y", 0.9836, 0.4136, 0.5432], ["O", 0.0135, 0.5334, 0.6401], ["O", 0.5447, 0.535, 0.893], ["O", 0.1469, 0.3609, 0.6752], ["O", 0.3145, 0.95, 0.6383], ["Y", 0.7927, 0.6908, 0.5631], ["Y", 0.0109, 0.7039, 0.62], ["Y", 0.9812, 0.8482, 0.9122], ["O", 0.3904, 0.3389, 0.4883], ["O", 0.4031, 0.8498, 0.4833], ["Y", 0.3916, 0.9472, 0.5421], ["O", 0.5425, 0.847, 0.7367], ["Y", 0.1496, 0.7613, 0.7151], ["Y", 0.0439, 0.2384, 0.6405], ["O", 0.6826, 0.8745, 0.8043], ["O", 0.819, 0.5105, 0.6962], ["O", 0.4207, 0.7504, 0.9468], ["O", 0.0025, 0.4059, 0.7622], ["O", 0.4529, 0.3443, 0.8461], ["Y", 0.1453, 0.5444, 0.7696], ["O", 0.6731, 0.3924, 0.6248], ["O", 0.756, 0.3868, 0.7856], ["Y", 0.1351, 0.9911, 0.6463], ["O", 0.0403, 0.5345, 0.8277], ["O", 0.637, 0.6386, 0.9788], ["O", 0.1161, 0.9567, 0.818], ["O", 0.1356, 0.1719, 0.8449], ["O", 0.1884, 0.6822, 0.6023], ["Y", 0.6507, 0.4363, 0.5572], ["Y", 0.4048, 0.9291, 0.698], ["O", 0.3349, 0.6023, 0.7676], ["Y", 0.8426, 0.4585, 0.629], ["Hf", 0.2577, 0.7775, 0.9369], ["O", 0.8546, 0.7154, 0.911], ["Y", 0.4544, 0.684, 0.7282], ["Y", 0.5982, 0.9663, 0.6217], ["O", 0.7451, 0.0589, 0.6349], ["O", 0.907, 0.901, 0.8529], ["O", 0.9887, 0.4923, 0.9034], ["O", 0.3259, 0.5751, 0.5308], ["Y", 0.67, 0.6852, 0.8128], ["O", 0.9815, 0.6179, 0.7436], ["O", 0.1702, 0.2763, 0.5126], ["O", 0.7517, 0.3329, 0.8936], ["O", 0.652, 0.2762, 0.7172], ["Y", 0.4633, 0.6948, 0.8824], ["O", 0.0547, 0.0505, 0.5077], ["Y", 0.4125, 0.4119, 0.9049], ["Hf", 0.1651, 0.1283, 0.5443], ["O", 0.1091, 0.1545, 0.9724], ["Y", 0.1595, 0.2302, 0.9061], ["Y", 0.7416, 0.2058, 0.7791], ["O", 0.1637, 0.4635, 0.5746], ["O", 0.5179, 0.2555, 0.9245], ["O", 0.3409, 0.8703, 0.7659], ["Y", 0.7691, 0.1979, 0.6736], ["Y", 0.2985, 0.7383, 0.8116], ["O", 0.0616, 0.0148, 0.905], ["Y", 0.4538, 0.1598, 0.8581], ["O", 0.3232, 0.5822, 0.8529], ["O", 0.0138, 0.8942, 0.6036], ["O", 0.0611, 0.7184, 0.8748], ["Y", 0.8585, 0.6918, 0.7068], ["O", 0.5608, 0.5716, 0.6902], ["Y", 0.9924, 0.8176, 0.8037], ["Y", 0.718, 0.9296, 0.7405], ["O", 0.3862, 0.4025, 0.9711], ["O", 0.4206, 0.2787, 0.6684], ["O", 0.6176, 0.6181, 0.5838], ["Y", 0.3699, 0.1365, 0.6291], ["Y", 0.9255, 0.1097, 0.944], ["O", 0.9746, 0.2376, 0.8987], ["Y", 0.5003, 0.9282, 0.7967], ["Y", 0.7237, 0.9142, 0.8661], ["Hf", 0.5079, 0.182, 0.7214], ["O", 0.638, 0.7527, 0.8801], ["O", 0.3602, 0.0963, 0.729], ["O", 0.2218, 0.9745, 0.549], ["O", 0.5613, 0.5176, 0.5083], ["Hf", 0.8859, 0.3745, 0.922], ["O", 0.0001, 0.7885, 0.6773], ["O", 0.8242, 0.5042, 0.562], ["O", 0.0886, 0.1219, 0.5935], ["O", 0.799, 0.4902, 0.9523], ["O", 0.6442, 0.2238, 0.8343], ["O", 0.9755, 0.7102, 0.5563], ["O", 0.8273, 0.6583, 0.6314], ["Hf", 0.1753, 0.6188, 0.5428], ["O", 0.9027, 0.9212, 0.9728], ["O", 0.4777, 0.3646, 0.5768], ["O", 0.8701, 0.6924, 0.8187], ["O", 0.9226, 0.161, 0.793], ["O", 0.2643, 0.9391, 0.9454], ["O", 0.2117, 0.1529, 0.6598], ["O", 0.583, 0.0298, 0.8704], ["Y", 0.2354, 0.0185, 0.7716], ["O", 0.1328, 0.165, 0.7492], ["Y", 0.0493, 0.8764, 0.5379], ["Y", 0.3959, 0.4387, 0.7936], ["O", 0.5147, 0.8203, 0.6517], ["Y", 0.3586, 0.7436, 0.6248], ["O", 0.3242, 0.7589, 0.691], ["O", 0.5657, 0.5197, 0.7908], ["O", 0.9028, 0.8961, 0.7541], ["Y", 0.9988, 0.4562, 0.701], ["O", 0.5168, 0.0677, 0.6723], ["O", 0.2259, 0.3798, 0.776], ["Y", 0.0824, 0.2761, 0.7954], ["O", 0.144, 0.7316, 0.7799], ["O", 0.4965, 0.0654, 0.5827], ["O", 0.0991, 0.7803, 0.9575], ["O", 0.4757, 0.0656, 0.5008], ["O", 0.9095, 0.2862, 0.9714], ["O", 0.4823, 0.7546, 0.8198], ["O", 0.9074, 0.8738, 0.4888], ["Y", 0.6795, 0.1693, 0.9022], ["Y", 0.6503, 0.7067, 0.6433], ["O", 0.7982, 0.0928, 0.7258], ["O", 0.7688, 0.5444, 0.8558], ["O", 0.147, 0.9474, 0.7156], ["Hf", 0.9269, 0.6217, 0.8697], ["Y", 0.8617, 0.9257, 0.6409], ["Y", 0.4985, 0.4276, 0.6415], ["Y", 0.1647, 0.5436, 0.8834], ["Y", 0.9736, 0.0747, 0.8497], ["Y", 0.9786, 0.0534, 0.7345], ["O", 0.5876, 0.0795, 0.761], ["O", 0.7252, 0.8408, 0.6019], ["O", 0.2901, 0.8049, 0.8792], ["O", 0.1618, 0.576, 0.7031], ["Y", 0.6471, 0.4039, 0.8424], ["O", 0.1752, 0.7616, 0.5117], ["Y", 0.2321, 0.9938, 0.8743], ["O", 0.6869, 0.7349, 0.5117], ["Y", 0.3113, 0.3894, 0.5468], ["Y", 0.198, 0.5117, 0.6416], ["O", 0.9491, 0.3297, 0.5959]]}, "structure_after_r2scan": {"lattice_angstrom": [[12.219, 0.0, 0.0], [0.0, 12.219, 0.0], [0.0, 0.0, 33.488]], "sites_fractional": [["In", 0.9753, 0.9948, 0.4547], ["In", 0.2523, 0.2584, 0.4558], ["In", 0.9907, 0.4846, 0.4515], ["In", 0.2603, 0.7656, 0.4591], ["In", 0.4781, 0.9683, 0.4487], ["In", 0.7546, 0.2842, 0.4674], ["In", 0.4765, 0.4566, 0.458], ["In", 0.7729, 0.7764, 0.4626], ["As", 0.1266, 0.372, 0.4075], ["As", 0.3636, 0.1181, 0.4097], ["As", 0.1226, 0.8777, 0.4123], ["As", 0.3709, 0.616, 0.4161], ["As", 0.6244, 0.3687, 0.411], ["As", 0.8582, 0.1357, 0.4157], ["As", 0.6336, 0.8691, 0.4106], ["As", 0.8696, 0.6282, 0.4137], ["In", 0.9944, 0.2438, 0.366], ["In", 0.2427, 0.9953, 0.3636], ["In", 0.9999, 0.7479, 0.3667], ["In", 0.2512, 0.5025, 0.3646], ["In", 0.497, 0.244, 0.3657], ["In", 0.7501, 0.0034, 0.3656], ["In", 0.4974, 0.7418, 0.3673], ["In", 0.7477, 0.5006, 0.3663], ["As", 0.125, 0.125, 0.3193], ["As", 0.375, 0.375, 0.3193], ["As", 0.125, 0.625, 0.3193], ["As", 0.375, 0.875, 0.3193], ["As", 0.625, 0.125, 0.3193], ["As", 0.875, 0.375, 0.3193], ["As", 0.625, 0.625, 0.3193], ["As", 0.875, 0.875, 0.3193], ["In", 0.0, 0.0, 0.2737], ["In", 0.25, 0.25, 0.2737], ["In", 0.0, 0.5, 0.2737], ["In", 0.25, 0.75, 0.2737], ["In", 0.5, 0.0, 0.2737], ["In", 0.75, 0.25, 0.2737], ["In", 0.5, 0.5, 0.2737], ["In", 0.75, 0.75, 0.2737], ["As", 0.125, 0.375, 0.228], ["As", 0.375, 0.125, 0.228], ["As", 0.125, 0.875, 0.228], ["As", 0.375, 0.625, 0.228], ["As", 0.625, 0.375, 0.228], ["As", 0.875, 0.125, 0.228], ["As", 0.625, 0.875, 0.228], ["As", 0.875, 0.625, 0.228], ["In", 0.0, 0.25, 0.1824], ["In", 0.25, 0.0, 0.1824], ["In", 0.0, 0.75, 0.1824], ["In", 0.25, 0.5, 0.1824], ["In", 0.5, 0.25, 0.1824], ["In", 0.75, 0.0, 0.1824], ["In", 0.5, 0.75, 0.1824], ["In", 0.75, 0.5, 0.1824], ["As", 0.125, 0.125, 0.1368], ["As", 0.375, 0.375, 0.1368], ["As", 0.125, 0.625, 0.1368], ["As", 0.375, 0.875, 0.1368], ["As", 0.625, 0.125, 0.1368], ["As", 0.875, 0.375, 0.1368], ["As", 0.625, 0.625, 0.1368], ["As", 0.875, 0.875, 0.1368], ["In", 0.003, 0.9979, 0.0945], ["In", 0.2559, 0.2499, 0.0883], ["In", 0.9997, 0.5045, 0.0904], ["In", 0.25, 0.7514, 0.091], ["In", 0.4953, 0.0049, 0.0878], ["In", 0.7489, 0.2499, 0.0901], ["In", 0.5024, 0.494, 0.0896], ["In", 0.7487, 0.7513, 0.0907], ["As", 0.1408, 0.3945, 0.0439], ["As", 0.3759, 0.1304, 0.0354], ["As", 0.1389, 0.8952, 0.0476], ["As", 0.3731, 0.6231, 0.0458], ["As", 0.6197, 0.3644, 0.041], ["As", 0.8792, 0.1174, 0.0503], ["As", 0.6176, 0.87, 0.0427], ["As", 0.8824, 0.6378, 0.044], ["In", 0.0204, 0.2455, 0.0133], ["In", 0.2226, 0.0299, 0.9902], ["In", 0.995, 0.7931, 0.0049], ["In", 0.2731, 0.502, 0.9911], ["In", 0.4875, 0.2636, 0.984], ["In", 0.7604, 0.984, 0.0034], ["In", 0.5086, 0.7247, 0.9977], ["In", 0.7377, 0.5157, 0.0066], ["O", 0.899, 0.2962, 0.6722], ["O", 0.3055, 0.1263, 0.8963], ["O", 0.3657, 0.5394, 0.6311], ["Y", 0.5034, 0.1889, 0.5383], ["O", 0.074, 0.5235, 0.5032], ["Y", 0.6613, 0.4551, 0.7318], ["O", 0.818, 0.0486, 0.8885], ["O", 0.735, 0.6142, 0.7546], ["O", 0.2397, 0.5932, 0.94], ["Y", 0.877, 0.5066, 0.7859], ["Y", 0.5133, 0.669, 0.5291], ["O", 0.4288, 0.2918, 0.7468], ["O", 0.6581, 0.2715, 0.5183], ["Y", 0.2559, 0.2451, 0.7129], ["O", 0.8939, 0.3701, 0.4836], ["Y", 0.6927, 0.5975, 0.916], ["O", 0.7443, 0.8144, 0.6847], ["O", 0.2247, 0.375, 0.8981], ["O", 0.3156, 0.1797, 0.5638], ["O", 0.4314, 0.7851, 0.5686], ["O", 0.356, 0.0161, 0.8232], ["O", 0.7362, 0.0963, 0.9602], ["O", 0.9648, 0.0557, 0.6674], ["Y", 0.9751, 0.4059, 0.5428], ["O", 0.0076, 0.5174, 0.6375], ["O", 0.5371, 0.5208, 0.8914], ["O", 0.1413, 0.3444, 0.6729], ["O", 0.3079, 0.9333, 0.636], ["Y", 0.7827, 0.6792, 0.5622], ["Y", 0.0039, 0.6884, 0.6175], ["Y", 0.9731, 0.8329, 0.9102], ["O", 0.3875, 0.3293, 0.4861], ["O", 0.4015, 0.8395, 0.4822], ["Y", 0.3874, 0.9369, 0.542], ["O", 0.535, 0.8288, 0.7352], ["Y", 0.141, 0.7441, 0.7138], ["Y", 0.0388, 0.2224, 0.6387], ["O", 0.6746, 0.8565, 0.8031], ["O", 0.8136, 0.4933, 0.6951], ["O", 0.4169, 0.7402, 0.9458], ["O", 0.9977, 0.3902, 0.7606], ["O", 0.4483, 0.3282, 0.8443], ["Y", 0.1395, 0.5267, 0.7684], ["O", 0.6632, 0.3895, 0.6227], ["O", 0.7493, 0.3693, 0.7843], ["Y", 0.1287, 0.9753, 0.6459], ["O", 0.0333, 0.5181, 0.8267], ["O", 0.6342, 0.6297, 0.9779], ["O", 0.1087, 0.9407, 0.8161], ["O", 0.1301, 0.1545, 0.8434], ["O", 0.182, 0.6666, 0.6], ["Y", 0.6428, 0.4276, 0.5563], ["Y", 0.3973, 0.9118, 0.6969], ["O", 0.328, 0.5849, 0.7663], ["Y", 0.8358, 0.4424, 0.6279], ["Hf", 0.254, 0.7672, 0.9358], ["O", 0.8455, 0.7019, 0.909], ["Y", 0.4467, 0.6665, 0.7267], ["Y", 0.593, 0.9486, 0.6216], ["O", 0.7394, 0.0401, 0.6349], ["O", 0.8998, 0.8854, 0.8512], ["O", 0.9822, 0.4786, 0.9027], ["O", 0.3255, 0.5595, 0.5277], ["Y", 0.6615, 0.6666, 0.8111], ["O", 0.9755, 0.6019, 0.7422], ["O", 0.1701, 0.2608, 0.5102], ["O", 0.7466, 0.3158, 0.8921], ["O", 0.6496, 0.2559, 0.7154], ["Y", 0.4554, 0.6799, 0.8811], ["O", 0.0425, 0.0408, 0.5079], ["Y", 0.4049, 0.3981, 0.902], ["Hf", 0.1604, 0.114, 0.5425], ["O", 0.106, 0.1454, 0.9708], ["Y", 0.153, 0.2175, 0.9041], ["Y", 0.7352, 0.1879, 0.778], ["O", 0.1617, 0.4489, 0.5725], ["O", 0.5137, 0.2429, 0.9226], ["O", 0.3337, 0.8536, 0.7642], ["Y", 0.7717, 0.1747, 0.6742], ["Y", 0.2913, 0.7217, 0.8102], ["O", 0.0555, 0.0002, 0.9038], ["Y", 0.4498, 0.1432, 0.8566], ["O", 0.3161, 0.566, 0.8519], ["O", 0.0084, 0.8802, 0.6024], ["O", 0.051, 0.7046, 0.8724], ["Y", 0.8519, 0.6749, 0.7052], ["O", 0.5531, 0.5549, 0.6887], ["Y", 0.9865, 0.7988, 0.8029], ["Y", 0.7121, 0.9102, 0.7397], ["O", 0.3864, 0.3944, 0.9691], ["O", 0.4145, 0.2611, 0.6668], ["O", 0.6093, 0.6084, 0.5814], ["Y", 0.3639, 0.1192, 0.6282], ["Y", 0.9216, 0.0958, 0.9422], ["O", 0.9683, 0.2236, 0.8968], ["Y", 0.4937, 0.911, 0.795], ["Y", 0.7172, 0.8953, 0.8648], ["Hf", 0.5034, 0.1642, 0.7196], ["O", 0.6295, 0.7359, 0.8781], ["O", 0.3549, 0.0801, 0.7279], ["O", 0.2164, 0.9609, 0.5436], ["O", 0.561, 0.5099, 0.506], ["Hf", 0.8798, 0.3598, 0.9205], ["O", 0.9927, 0.7716, 0.6751], ["O", 0.8174, 0.4913, 0.561], ["O", 0.0895, 0.1051, 0.5927], ["O", 0.7909, 0.4755, 0.9509], ["O", 0.6377, 0.2058, 0.8331], ["O", 0.9622, 0.7014, 0.5544], ["O", 0.8201, 0.6421, 0.6301], ["Hf", 0.1765, 0.6027, 0.5412], ["O", 0.8985, 0.9099, 0.9719], ["O", 0.4728, 0.3503, 0.5751], ["O", 0.8619, 0.675, 0.8172], ["O", 0.9177, 0.144, 0.7914], ["O", 0.2608, 0.9282, 0.9443], ["O", 0.2062, 0.1359, 0.6594], ["O", 0.5781, 0.0129, 0.8699], ["Y", 0.2297, 0.0025, 0.7704], ["O", 0.1272, 0.1475, 0.7477], ["Y", 0.042, 0.8632, 0.5367], ["Y", 0.391, 0.4214, 0.7914], ["O", 0.5077, 0.8018, 0.6504], ["Y", 0.3513, 0.7288, 0.6233], ["O", 0.316, 0.7419, 0.6895], ["O", 0.56, 0.5031, 0.789], ["O", 0.8972, 0.8753, 0.7525], ["Y", 0.9935, 0.4401, 0.6993], ["O", 0.5085, 0.0495, 0.671], ["O", 0.2212, 0.3615, 0.7739], ["Y", 0.0765, 0.2589, 0.7934], ["O", 0.1376, 0.7136, 0.7784], ["O", 0.4939, 0.0505, 0.5823], ["O", 0.0943, 0.7684, 0.9555], ["O", 0.4759, 0.0531, 0.5006], ["O", 0.9064, 0.2735, 0.9699], ["O", 0.4741, 0.7376, 0.8182], ["O", 0.9026, 0.8654, 0.4862], ["Y", 0.6748, 0.152, 0.9007], ["Y", 0.6426, 0.6875, 0.6427], ["O", 0.7943, 0.0721, 0.7262], ["O", 0.7611, 0.5276, 0.8548], ["O", 0.1398, 0.9301, 0.7143], ["Hf", 0.9182, 0.6054, 0.8683], ["Y", 0.8556, 0.9066, 0.64], ["Y", 0.4907, 0.4126, 0.6404], ["Y", 0.1567, 0.5311, 0.8825], ["Y", 0.9671, 0.0584, 0.8479], ["Y", 0.9742, 0.0333, 0.7341], ["O", 0.582, 0.0616, 0.7594], ["O", 0.7195, 0.8247, 0.6011], ["O", 0.2823, 0.7909, 0.878], ["O", 0.1552, 0.5586, 0.7017], ["Y", 0.6413, 0.3862, 0.8409], ["O", 0.1691, 0.7468, 0.5105], ["Y", 0.2253, 0.9816, 0.8724], ["O", 0.6799, 0.7277, 0.5101], ["Y", 0.3075, 0.3717, 0.5453], ["Y", 0.1913, 0.496, 0.6403], ["O", 0.9452, 0.3141, 0.5937]]}, "definitions": "The barrier for holes is the channel's valence edge less the insulator's, and that for electrons is the insulator's conduction edge less the channel's. By our own rule, the glass's valence edge passes over one filled level for every 20 anions, which in oxides usually puts it 0.2 to 0.7 eV under the highest, and with nitrogen can put it further. Its conduction edge passes over up to as many empty levels that are spread over fewer than ten atoms.", "run_times": ["r²SCAN and HSE06 on the channel's crystal in our DFT code (8 atoms): 52 s on 16 vCPUs (AMD EPYC).", "melt, quench and vibrations of the glass with PET-MAD, 6 runs (102 atoms): 1,525 to 1,653 s each on 4 vCPUs (AMD EPYC).", "r²SCAN relaxation of the glass in our DFT code, 6 runs (102 atoms): 103 to 610 s each on 16 vCPUs (AMD EPYC, Intel Xeon).", "levels of the glass in our DFT code, once with HSE06 and twice with dielectric-dependent PBE0, 6 runs (102 atoms): 237 to 523 s each on 16 vCPUs (AMD EPYC).", "melt and quench of the insulator on the channel with PET-MAD, 10 runs (248 atoms): 1,187 to 2,760 s each on 16 vCPUs (AMD EPYC).", "r²SCAN relaxation of the stack in our DFT code, 10 runs (248 atoms): 306 to 734 s each on 16 vCPUs (AMD EPYC, Intel Xeon)."]}